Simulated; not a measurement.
{"formula": "CaTaO2N", "space_group": "Pmc2_1", "property": "relaxed structure and ground state", "method": {"name": "AM05", "program": "VASP 6.6.1", "in_general": "The crystal is relaxed with density functional theory in VASP, a plane-wave PAW code, using AM05, a GGA functional, with spin. DFT starts from a learned potential's guess (PET-MAD or PET-OMat) where that lies near the starting structure, and from the starting structure too where the guess goes far. A few collinear magnetic orders are tried wherever a moment survives, and the relaxation keeps the starting symmetry unless such an order lowers it. All this is at 0 K, for perfectly ordered crystals, without zero-point energy, spin–orbit coupling, a Hubbard U or long-range dispersion forces. VASP gives the energies, forces and stresses, and our own optimiser moves the atoms and the cell, with the stress corrected for the finite cutoff.", "caveats": ["The real crystal has O and N mixed. This is an ordered model of it."]}, "structure": {"cell": {"a": 7.765, "b": 5.54, "c": 5.655}, "sites": [["Ca", "2a", 0, 0.2351, 0], ["Ca", "2b", 0.5, 0.2594, 0.0863], ["Ta", "4c", 0.2544, 0.2637, 0.5485], ["O", "2a", 0, 0.3313, 0.5525], ["O", "2b", 0.5, 0.1502, 0.5053], ["O", "4c", 0.2017, 0.0389, 0.2379], ["N", "4c", 0.297, 0.4648, 0.8187]], "relaxed_in": "AM05", "starting_structure": "a calculated one from the Materials Project", "before_relaxation": {"space_group": "Pmc2_1", "cell": {"a": 7.858, "b": 5.597, "c": 5.715}, "sites": [["Ca", "2a", 0, 0.2321, 0], ["Ca", "2b", 0.5, 0.2577, 0.0868], ["Ta", "4c", 0.2541, 0.2654, 0.5494], ["O", "2a", 0, 0.332, 0.5555], ["O", "2b", 0.5, 0.1533, 0.5084], ["O", "4c", 0.202, 0.0376, 0.2414], ["N", "4c", 0.296, 0.4643, 0.8212]]}}, "values": {"volume_Å3_per_atom": 12.16, "density_g_per_cm3": 7.29, "band_gap_eV": 1.64, "least_direct_gap_eV": 1.68, "magnetic_order": "none"}, "notes_on_the_results": {"notes": ["Relaxed CaTaO₂N: space group Pmc2_1, 20 atoms in the primitive cell, 12.16 Å³ per atom, 7.29 g/cm³", "Neighbours: Ca1 has 6 O at 2.33 to 2.64 Å and 2 N at 2.83 Å [2 more O at 3.15 to 3.17 Å]. Ca2 has 4 O (1 at 2.31, 1 at 2.45 and 2 at 2.76 Å) and 4 N (2 at 2.46 and 2 at 2.56 Å) [2 more O at 3.30 to 3.34 Å]. Ta has 2 N at 1.92 and 2.02 Å and 4 O at 2.01 to 2.19 Å [TaN₂O₄ octahedron, angles 84 to 97°]. O1 and O2 have 2 Ta at 2.01 to 2.02 Å (141 to 158° apart) and 2 Ca at 2.31 to 2.59 Å. O3 has 2 Ta at 2.03 and 2.19 Å and 3 Ca (1 at 2.33, 1 at 2.64 and 1 at 2.76 Å). N has 2 Ta at 1.92 and 2.02 Å (157° apart) and 3 Ca (1 at 2.46, 1 at 2.56 and 1 at 2.83 Å). The shortest Ca–Ta distance is 3.23 Å, Ta–Ta 3.81 Å and Ca–Ca 3.84 Å.", "Elemental O couldn't be calculated in AM05, so there is no formation energy.", "Magnetism: no moments survive from a start with parallel spins.", "Band gap (AM05): 1.64 eV, indirect, from the zone-boundary point k = (0.5, 0, 0) to Γ. The least direct gap is 1.68 eV, at Γ. Here k is in the reciprocal axes of the conventional cell."]}, "run_times": {"this_calculation": ["The learned potential PET-MAD, first guess at the structure, which DFT may not use (20 atoms): 10 s on 4 vCPUs (AMD EPYC).", "VASP, AM05 single point, 2 runs (20 atoms): 2.6 min (90 k-points) and 20 min (24 k-points, spin-polarised, light settings) on 32 vCPUs (Intel Xeon).", "The learned potential PET-OMat, finite-difference Hessian to precondition DFT's relaxation (20 atoms): 12 s on 4 vCPUs (Intel Xeon).", "VASP, AM05 relaxation (20 atoms, 24 k-points, 3 steps): 3.0 min on 32 vCPUs (Intel Xeon).", "VASP, AM05 single point with band energies (20 atoms, 36 k-points, bands at 110 k-points): 3.8 min on 32 vCPUs (Intel Xeon).", "Together these used 16 vCPU-hours."]}}